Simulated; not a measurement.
{"formula": "Sr4ScMoO8", "space_group": "P2/m", "property": "surface energy and band edges", "of": {"face": "(1 1 -1)", "termination": "O, with 2 Sr at 0.49 Å beneath it as cut"}, "method": {"name": "r²SCAN+U (U = 2.7 eV on Mo) on a slab", "program": "dft"}, "notes": ["The cut parts a slightly buckled plane of atoms, and a face that ends in the whole plane can have very different values.", "The cut breaks 30.1 Sr–O (2.72 to 2.85 Å) and 3.8 Sc–O (2.06 Å) bonds per nm², for the two new faces together.", "In the slab's middle, the orbitals that have a U started from the crystal's own filling. Near its faces they went on from a thinner slab's, which had started from that too. The free atoms were slightly shaken. The outer ions' other fillings weren't searched, and one may lie lower.", "The slab is bare and stoichiometric. A learned potential (PET-OMat) chose its cut and starting positions, from which r²SCAN+U relaxed it, with its middle held.", "The remaining notes are on the crystal's structure and ground state.", "The gap in r²SCAN+U may be too narrow, but a U on Mo or W can also open a gap in a crystal that is really a metal.", "r²SCAN+U can choose the wrong magnetic order, or give one to a crystal that really has none.", "A U can give moments to a compound with one d electron that really has none, as it does the metal SrVO₃, and VO₂, whose ions really pair.", "With a U, an order of the d orbitals can distort a crystal far more than it really does."], "caution": "Some of these results are doubtful; see the notes after them.", "structure": {"cell": {"a": 5.594, "b": 5.672, "c": 6.946, "beta": 113.46}, "sites": [["Sr", "2m", 0.3542, 0, 0.7046], ["Sr", "2n", 0.1491, 0.5, 0.2939], ["Sc", "1a", 0, 0, 0], ["Mo", "1e", 0.5, 0.5, 0], ["O", "2m", 0.1695, 0, 0.3297], ["O", "2n", 0.3419, 0.5, 0.6805], ["O", "4o", 0.2574, 0.2566, 0.9963]], "relaxed_in": "r²SCAN+U (U = 2.7 eV on Mo)", "starting_structure": "a guess, made by putting other elements into another crystal's structure, and relaxing or resizing it with learned potentials", "slab": {"atoms": 140, "thickness_A": 19.0, "surface_cell": {"a": 7.97, "b": 13.95, "gamma": 73.4}}}, "values": {"surface_energy_J_per_m2": null, "ionisation_energy_eV": null, "electron_affinity_eV": null}, "ground_state": {"method": "r²SCAN+U", "program": "dft", "energy_above_hull_meV_per_atom": 7, "magnetic_order": "antiferromagnetic", "kind_of_order_is_decided_in_this_method": false}, "notes_on_the_results": {"notes": ["Those differ slightly, which adds to the error of any difference between the runs, and can by itself fail a check.", "The slab, or the cell that it's set against, may not have kept the crystal's state of spins and orbitals. So its figures are unreliable, and none is given as a value.", "The remaining notes are on the crystal's structure and ground state.", "The crystal's structure is within 0.1 Å of space group Cmmm.", "The crystal's relaxation began in space group Cmmm with 14 atoms in the primitive cell, and didn't keep that symmetry.", "The magnetic order is undecided, since the lowest states are too close to rank with confidence.", "The gap depends on the order: in r²SCAN+U and on the same k-points, another state, with a net moment of 1.0 μB per formula unit, has a gap that is 0.11 eV narrower."], "on_the_method": {"known_error": "None applies, since it gives no value."}}, "run_times": {"this_property": ["The learned potential PET-OMat, first guess at the structure, which DFT may not use (28 atoms): 8 s on 4 vCPUs (Intel Xeon).", "The learned potential PET-OMat, screening and relaxations of candidate slabs, 5 runs: from 95 s (at most 96 atoms, 1 face) to 8.0 min (at most 96 atoms, 9 faces) on 16 vCPUs (AMD EPYC), summing to 22 min.", "r²SCAN+U relaxation in a fixed cell, 9 runs (spin-polarised): from 74 s (28 atoms, 16 k-points, cell with vacuum, 7 steps) to 33 min (140 atoms, 6 k-points, cell with vacuum, 23 steps) on 16 vCPUs (AMD EPYC), summing to 87 min.", "r²SCAN+U single point, 15 runs (spin-polarised): from 20 s (28 atoms, 9 k-points, cell with vacuum) to 32 min (84 atoms, 50 k-points, cell with vacuum) on 16 vCPUs (AMD EPYC), summing to 96 min.", "r²SCAN+U single point with band energies, 4 runs (spin-polarised): from 21 s (28 atoms, 60 k-points, bands at 1 k-point) to 18 min (140 atoms, 12 k-points, bands at 17 k-points, cell with vacuum) on 16 vCPUs (AMD EPYC), summing to 42 min.", "r²SCAN+U single point with band energies (28 atoms, 18 k-points, bands at 1 k-point, spin-polarised): 18 s on 4 vCPUs (AMD EPYC).", "HSE06 single point with band energies, 2 runs (28 atoms, 18 k-points, bands at 2 k-points, spin-polarised): 63 to 74 s each on 16 vCPUs (AMD EPYC).", "PBEsol+U single point, 2 runs (28 atoms, 8 k-points, spin-polarised): 14 to 16 s each on 4 vCPUs (AMD EPYC).", "PBEsol+U search for the lowest filling of the orbitals (28 atoms, 8 k-points, spin-polarised, light settings): 99 s on 4 vCPUs (AMD EPYC).", "HSE06 single point (28 atoms, 9 k-points, spin-polarised, cell with vacuum): 62 min on 16 vCPUs (AMD EPYC).", "r²SCAN+U single point, with its SCF unconverged (84 atoms, 18 k-points, spin-polarised, cell with vacuum): 25 min on 32 vCPUs (AMD EPYC).", "r²SCAN+U single point, out of memory (84 atoms, 18 k-points, spin-polarised, cell with vacuum): 7 s on 32 vCPUs (AMD EPYC).", "r²SCAN+U single point (84 atoms, 18 k-points, spin-polarised, cell with vacuum): 41 min on 32 vCPUs (AMD EPYC).", "Together these used 118 vCPU-hours.", "These runs were for 5 cuts of its faces together."]}}